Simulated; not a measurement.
{"formula": "KAt", "space_group": "Fm-3m", "property": "spin–orbit splittings at the band edges", "method": {"name": "r²SCAN with spin–orbit coupling", "program": "dft", "known_error": "In our tests on 11 semiconductors with no atom heavier than tellurium, r²SCAN's split-off energies were typically 5% under the measured ones (in Carrier and Wei, arXiv:cond-mat/0403409), while its gaps are usually too narrow, and its spin splittings have had only one test against measurement (Sakano et al., arXiv:1205.3005)."}, "notes": ["The bands, and so the gap, were made self-consistent with spin–orbit coupling, with no atom moved.", "The crystal has an inversion, which with time reversal keeps every level twofold, so no band's spins are split.", "The remaining notes are on the crystal's structure and ground state.", "Nearly all the compounds of At from which the hull is built are copies of like elements' compounds, so a missing competing phase is likelier than usual.", "Spin–orbit coupling, left out unless a result names it, is strong in At. In our r²SCAN tests it raised four astatides' formation energies by 0.2 eV per At atom, lowered KAtF₄'s by as much, and narrowed the astatides' gaps by up to 0.9 eV.", "The gap in r²SCAN+rVV10 is typically 20 to 30% too narrow, by our tests.", "With spin–orbit coupling a gap in r²SCAN+rVV10 is usually too narrow, so it needn't be nearer the real one than the gap without."], "values": {"r²SCAN_gap_without_the_coupling_eV": 3.66, "r²SCAN_gap_with_the_coupling_eV": 2.8, "valence_top_at": "Γ", "conduction_bottom_at": "Γ", "valence_split_off_energy_eV": 3.07, "valence_spin_splitting_meV": 0, "valence_spin_splitting_coefficient_α_eV_Å": 0, "conduction_spin_splitting_meV": 0, "conduction_spin_splitting_coefficient_α_eV_Å": 0}, "structure": {"cell": {"a": 7.18}, "sites": [["K", "4a", 0, 0, 0], ["At", "4b", 0.5, 0.5, 0.5]], "relaxed_in": "r²SCAN+rVV10", "starting_structure": "a guess, made by putting other elements into another crystal's structure, with its cell estimated from like compounds, by learned potentials and a fit to DFT's volumes"}, "ground_state": {"method": "r²SCAN+rVV10", "program": "dft", "energy_above_hull_meV_per_atom": 0, "magnetic_order": "none"}, "notes_on_the_results": {"notes": ["Without the coupling, the valence edge at Γ is a threefold level. With it, the edge there is fourfold, counting spins, and a twofold level lies 3.07 eV lower, which is the split-off energy.", "Without the coupling, the conduction edge isn't a threefold level that lies clear of the other bands, so it gets no split-off energy."]}, "run_times": {"this_property": ["r²SCAN single point, 2 runs (2 atoms): 2 s (5×5×5 k-mesh) and 4 s (432 k-points) on 4 vCPUs (Intel Xeon).", "r²SCAN single point with band energies, 2 runs (2 atoms, 5×5×5 k-mesh): 2 s (bands at 2 k-points) and 4 s (bands at 29 k-points) on 4 vCPUs (Intel Xeon).", "r²SCAN+SOC single point with band energies (2 atoms, 5×5×5 k-mesh, with a search for the band edges over many further k-points): 13 s on 4 vCPUs (Intel Xeon).", "Together these used 1.7 vCPU-minutes."]}}